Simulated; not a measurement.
{"formula": "Zr3Al2", "space_group": "P4/mbm", "property": "orbital make-up of the electronic states", "method": {"name": "r²SCAN, with Löwdin's projections of the states", "program": "our DFT code", "known_error": "In our tests on 61 crystals, our DFT code and VASP agreed within 0.05 eV on a centre and 1 point on a share nine times in ten, but another choice of orbitals often changes a share by 10 to 60% of itself, and typically moves a centre by 0.1 eV, or by 0.3 for an early metal's d and 0.7 for a metal's p."}, "notes": ["Our DFT code projects the states on free atoms' orbitals, made orthogonal by Löwdin's method, and our own script averages over energy, so counts and shares are approximate.", "A shell's centre is the mean energy of the middle 80% of its filled states, over all its element's atoms, and its marks are the means around their 10% and 90% points. Its count includes its share of the bonds, so a formally empty shell has one too.", "Energies are from the Fermi level, and states are counted down to −17 eV. A shell may have gaps between its marks, so its centre is a mean and needn't be a level. Weight in a distant band can pull a mark far out, and the centre too.", "Densities of states are of both spins, and are converged to about 5%, except beside narrow peaks and in dips. Those at the Fermi level are averaged over about 0.1 eV, so beside a steep edge they take in its tail.", "The rest of the states lies in shells that aren't named, such as most elements' outer s, or in no orbital, as between the atoms. Most metals' empty p shells aren't projected on, so their neighbours' counts and shares take in part of that weight."], "values": {"filled_shells": {"Zr 4d": {"electrons_per_atom": 3.1, "centre_eV": -1.29, "lower_mark_eV": -3.8, "upper_mark_eV": -0.3}, "Al 3p": {"electrons_per_atom": 2.3, "centre_eV": -2.05, "lower_mark_eV": -4.9, "upper_mark_eV": -0.6}}, "states_at_the_fermi_level_per_eV_per_atom": 0.97, "mean_states_per_eV_per_atom_in_ranges_from_the_fermi_level": {"−1.5 to 0 eV": 1.11, "−0.3 to 0 eV": 0.85, "0 to 0.3 eV": 0.9, "0 to 1.5 eV": 0.56}, "shares_at_the_fermi_level_percent": {"Zr 4d": 81, "Al 3p": 9, "the rest": 10}, "states_at_the_fermi_level_per_eV_per_atom_of_its_element": {"Zr 4d": 1.31, "Al 3p": 0.22}}, "structure": {"cell": {"a": 7.675, "c": 3.485}, "sites": [["Zr", "2a", 0, 0, 0], ["Zr", "4h", 0.1772, 0.6772, 0.5], ["Al", "4g", 0.3798, 0.8798, 0]], "relaxed_in": "r²SCAN", "starting_structure": "a calculated one from the Alexandria database"}, "ground_state": {"method": "r²SCAN", "program": "our DFT code", "energy_above_hull_meV_per_atom": 42, "magnetic_order": "none"}, "notes_on_the_results": {"notes": ["Within 1.5 eV of the Fermi level the density of states, per eV and atom and averaged over about 0.1 eV, is highest (1.35) at −0.90 eV. It stays above half of that from −1.83 to +0.42 eV, which reaches beyond those 1.5 eV. Within 1.5 eV of the Fermi level it is lowest (0.34) at +1.25 eV."]}, "run_times": {"this_property": ["Our DFT code, r²SCAN single point with density of states (10 atoms, 250 k-points, 1,539-point k-mesh for the density of states): 15 s on 16 vCPUs (Intel Xeon)."]}}